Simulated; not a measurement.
{"series": "Ions by the loss of NH2 from SnFₙ(NH2)2, in the gas", "what_changes": "the number of F ligands, n", "about": "These values are gathered from the members' own records, and the series may have further members that aren't given here. A pair of members is compared in the methods that have both. The methods disagree on it if two put it in opposite orders, each by more than any stated margin, and it's otherwise too close to tell if one is within that margin. Signs are counted likewise. A percentage is null where the mean size is within the margin. Agreement between methods doesn't show that they're right.", "quantities": [{"quantity": "the threshold at 0 K of dissociative attachment, with the electron on what is lost, in eV", "methods_and_checks": ["A threshold is the least energy that an electron has to bring for the parts at rest, with no barrier or resonance calculated, and a negative one means that the step gives out energy. Single points in PySCF, in a triple-zeta basis with diffuse functions (quadruple zeta for CCSD(T)), on ωB97X-D3(BJ) structures, with a shared spin–orbit shift and, unless the value is vertical, zero-point energy. A member may never have been made. Each ion has the lowest form that any start reached. Other isomers weren't searched for, and may lie lower. Thresholds of attachment aren't checked against measurements."], "members": [{"member": "e⁻ + Sn(NH2)2 → Sn(NH2) + NH2⁻", "ωB97M-V": 2.55, "PBE0-D3(BJ)": 2.58, "r²SCAN-D4": 2.55, "B2GP-PLYP-D3(BJ)": 2.56, "CCSD(T)": 2.51}, {"member": "e⁻ + SnF(NH2)2 → SnF(NH2) + NH2⁻", "ωB97M-V": 0.44, "PBE0-D3(BJ)": 0.63, "r²SCAN-D4": 0.66, "B2GP-PLYP-D3(BJ)": 0.4, "CCSD(T)": 0.38}, {"member": "e⁻ + SnF2(NH2)2 → SnF2(NH2) + NH2⁻", "ωB97M-V": 2.42, "PBE0-D3(BJ)": 2.39, "r²SCAN-D4": 2.23, "B2GP-PLYP-D3(BJ)": 2.4, "CCSD(T)": 2.46}], "agreement": {"margin": 0.05, "all methods": {"on_each_member's_sign": {"agree": 3, "disagree": 0}, "on_each_pair's_order": {"agree": 2, "disagree": 0, "too_close_to_tell": 1}}, "PBE0-D3(BJ) against ωB97M-V": {"on_each_member's_sign": {"agree": 3, "disagree": 0}, "on_each_pair's_order": {"agree": 3, "disagree": 0}, "mean_difference": 0.0633, "mean_absolute_difference_as_percent_of_the_mean_size": 4.6, "mean_absolute_difference_in_changes_between_members_as_percent_of_their_mean_size": 10.4}, "r²SCAN-D4 against ωB97M-V": {"on_each_member's_sign": {"agree": 3, "disagree": 0}, "on_each_pair's_order": {"agree": 3, "disagree": 0}, "mean_difference": 0.01, "mean_absolute_difference_as_percent_of_the_mean_size": 7.6, "mean_absolute_difference_in_changes_between_members_as_percent_of_their_mean_size": 19.4}, "B2GP-PLYP-D3(BJ) against ωB97M-V": {"on_each_member's_sign": {"agree": 3, "disagree": 0}, "on_each_pair's_order": {"agree": 3, "disagree": 0}, "mean_difference": -0.0167, "mean_absolute_difference_as_percent_of_the_mean_size": 1.3, "mean_absolute_difference_in_changes_between_members_as_percent_of_their_mean_size": 2.4}, "CCSD(T) against ωB97M-V": {"on_each_member's_sign": {"agree": 3, "disagree": 0}, "on_each_pair's_order": {"agree": 2, "disagree": 0, "too_close_to_tell": 1}, "mean_difference": -0.02, "mean_absolute_difference_as_percent_of_the_mean_size": 2.6, "mean_absolute_difference_in_changes_between_members_as_percent_of_their_mean_size": 4.7}}}, {"quantity": "the threshold at 0 K of dissociative ionisation, in eV", "methods_and_checks": ["A threshold is the least energy that an electron has to bring for the parts at rest, with no barrier or resonance calculated, and a negative one means that the step gives out energy. Single points in PySCF, in a triple-zeta basis with diffuse functions (quadruple zeta for CCSD(T)), on ωB97X-D3(BJ) structures, with a shared spin–orbit shift and, unless the value is vertical, zero-point energy. A member may never have been made. Each ion has the lowest form that any start reached. Other isomers weren't searched for, and may lie lower. The check that follows covers only the members that are marked as within it. On 16 measured thresholds of dissociative ionisation (of halomethanes, three hydrides and three carbonyls), ωB97M-V is off by a mean of 0.25 eV (2.1%), which passes the limit of 3% that was set beforehand, as do its trends."], "members": [{"member": "e⁻ + Sn(NH2)2 → Sn(NH2)⁺ + NH2 + 2 e⁻", "ωB97M-V": 9.8, "PBE0-D3(BJ)": 9.75, "r²SCAN-D4": 9.78, "B2GP-PLYP-D3(BJ)": 9.77, "CCSD(T)": 9.84}, {"member": "e⁻ + SnF(NH2)2 → SnF(NH2)⁺ + NH2 + 2 e⁻", "ωB97M-V": 10.18, "PBE0-D3(BJ)": 10.15, "r²SCAN-D4": 10.17, "B2GP-PLYP-D3(BJ)": 10.09, "CCSD(T)": 10.22}, {"member": "e⁻ + SnF2(NH2)2 → SnF2(NH2)⁺ + NH2 + 2 e⁻", "note": "SnF2(NH2)⁺ keeps 1 imaginary mode, of up to 148i cm⁻¹, which pushing the atoms that way didn't remove.", "ωB97M-V": 11.87, "PBE0-D3(BJ)": 11.76, "r²SCAN-D4": 11.7, "B2GP-PLYP-D3(BJ)": 11.85, "CCSD(T)": 11.94}], "agreement": {"margin": 0.05, "all methods": {"on_each_member's_sign": {"agree": 3, "disagree": 0}, "on_each_pair's_order": {"agree": 3, "disagree": 0}}, "PBE0-D3(BJ) against ωB97M-V": {"on_each_member's_sign": {"agree": 3, "disagree": 0}, "on_each_pair's_order": {"agree": 3, "disagree": 0}, "mean_difference": -0.0633, "mean_absolute_difference_as_percent_of_the_mean_size": 0.6, "mean_absolute_difference_in_changes_between_members_as_percent_of_their_mean_size": 3.9}, "r²SCAN-D4 against ωB97M-V": {"on_each_member's_sign": {"agree": 3, "disagree": 0}, "on_each_pair's_order": {"agree": 3, "disagree": 0}, "mean_difference": -0.0667, "mean_absolute_difference_as_percent_of_the_mean_size": 0.6, "mean_absolute_difference_in_changes_between_members_as_percent_of_their_mean_size": 7.7}, "B2GP-PLYP-D3(BJ) against ωB97M-V": {"on_each_member's_sign": {"agree": 3, "disagree": 0}, "on_each_pair's_order": {"agree": 3, "disagree": 0}, "mean_difference": -0.0467, "mean_absolute_difference_as_percent_of_the_mean_size": 0.4, "mean_absolute_difference_in_changes_between_members_as_percent_of_their_mean_size": 3.4}, "CCSD(T) against ωB97M-V": {"on_each_member's_sign": {"agree": 3, "disagree": 0}, "on_each_pair's_order": {"agree": 3, "disagree": 0}, "mean_difference": 0.05, "mean_absolute_difference_as_percent_of_the_mean_size": 0.5, "mean_absolute_difference_in_changes_between_members_as_percent_of_their_mean_size": 1.4}}}, {"quantity": "the threshold at 0 K of dissociative attachment, with the electron on what remains, in eV", "methods_and_checks": ["A threshold is the least energy that an electron has to bring for the parts at rest, with no barrier or resonance calculated, and a negative one means that the step gives out energy. Single points in PySCF, in a triple-zeta basis with diffuse functions (quadruple zeta for CCSD(T)), on ωB97X-D3(BJ) structures, with a shared spin–orbit shift and, unless the value is vertical, zero-point energy. A member may never have been made. Each ion has the lowest form that any start reached. Other isomers weren't searched for, and may lie lower. Thresholds of attachment aren't checked against measurements."], "members": [{"member": "e⁻ + Sn(NH2)2 → Sn(NH2)⁻ + NH2", "ωB97M-V": 2.7, "PBE0-D3(BJ)": 2.5, "r²SCAN-D4": 2.39, "B2GP-PLYP-D3(BJ)": 2.7, "CCSD(T)": 2.63}, {"member": "e⁻ + SnF(NH2)2 → SnF(NH2)⁻ + NH2", "ωB97M-V": 0.57, "PBE0-D3(BJ)": 0.57, "r²SCAN-D4": 0.57, "B2GP-PLYP-D3(BJ)": 0.54, "CCSD(T)": 0.55}, {"member": "e⁻ + SnF2(NH2)2 → SnF2(NH2)⁻ + NH2", "ωB97M-V": -0.15, "PBE0-D3(BJ)": -0.15, "r²SCAN-D4": -0.26, "B2GP-PLYP-D3(BJ)": -0.2, "CCSD(T)": -0.09}], "agreement": {"margin": 0.05, "all methods": {"on_each_member's_sign": {"agree": 3, "disagree": 0}, "on_each_pair's_order": {"agree": 3, "disagree": 0}}, "PBE0-D3(BJ) against ωB97M-V": {"on_each_member's_sign": {"agree": 3, "disagree": 0}, "on_each_pair's_order": {"agree": 3, "disagree": 0}, "mean_difference": -0.0667, "mean_absolute_difference_as_percent_of_the_mean_size": 5.8, "mean_absolute_difference_in_changes_between_members_as_percent_of_their_mean_size": 7.0}, "r²SCAN-D4 against ωB97M-V": {"on_each_member's_sign": {"agree": 3, "disagree": 0}, "on_each_pair's_order": {"agree": 3, "disagree": 0}, "mean_difference": -0.14, "mean_absolute_difference_as_percent_of_the_mean_size": 12.3, "mean_absolute_difference_in_changes_between_members_as_percent_of_their_mean_size": 10.9}, "B2GP-PLYP-D3(BJ) against ωB97M-V": {"on_each_member's_sign": {"agree": 3, "disagree": 0}, "on_each_pair's_order": {"agree": 3, "disagree": 0}, "mean_difference": -0.0267, "mean_absolute_difference_as_percent_of_the_mean_size": 2.3, "mean_absolute_difference_in_changes_between_members_as_percent_of_their_mean_size": 1.8}, "CCSD(T) against ωB97M-V": {"on_each_member's_sign": {"agree": 3, "disagree": 0}, "on_each_pair's_order": {"agree": 3, "disagree": 0}, "mean_difference": -0.01, "mean_absolute_difference_as_percent_of_the_mean_size": 4.4, "mean_absolute_difference_in_changes_between_members_as_percent_of_their_mean_size": 4.6}}}]}